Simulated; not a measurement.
{"formula": "Cu2B2SeS3", "space_group": "C2", "property": "self-trapping of a carrier as a small polaron", "of": {"carrier": "electron"}, "method": {"name": "r²SCAN supercell at one k-point, searched from several distortions in PBEsol, with the carrier's self-interaction avoided by taking its energy from an orbital of the distorted, neutral cell and its forces from a run with a twentieth of it", "program": "VASP 6.6.1, with our DFT code for the permittivities", "known_error": "In 34 cases in oxides and halides, of which only three were free holes, it agreed with measurement on whether a carrier traps itself."}, "notes": ["A starting distortion around a single atom was calculated for B and Cu, and for no other element.", "Only a few of the crystal's bonds and sites were distorted, so a trap elsewhere isn't ruled out.", "The remaining notes are on the crystal's structure and ground state.", "r²SCAN puts Cu's and Ag's filled d levels too high, so such a compound's gap is typically 0.6 to 1.1 eV too narrow, and can close."], "structure": {"cell": {"a": 10.436, "b": 5.014, "c": 5.116, "beta": 118.37}, "sites": [["Cu", "4c", 0.1335, 0, 0.8728], ["B", "4c", 0.1283, 0.5226, 0.3879], ["Se", "2a", 0, 0.3104, 0], ["S", "2b", 0, 0.7168, 0.5], ["S", "4c", 0.2499, 0.7674, 0.3059]], "relaxed_in": "r²SCAN", "starting_structure": "a calculated one from the Open Quantum Materials Database"}, "values": {"trapping_energy_eV": 0.0}, "ground_state": {"method": "r²SCAN", "program": "our DFT code", "energy_above_hull_meV_per_atom": 21, "magnetic_order": "none"}, "notes_on_the_results": {"notes": ["The supercell has 64 atoms, and its images lie 10.2 Å apart. In that cell, at one mean-value k-point, away from Γ, VASP relaxed three starting distortions with PBEsol, in which none bound the electron, and then the likeliest of them with r²SCAN. In r²SCAN, at that k-point, the undistorted cell's lowest empty orbital is 42% on Cu, 32% on B, 15% on S and 11% on Se, counting only what lies within spheres about the atoms, which would miss much of it if it is s-like.", "No self-trapped electron was found. From the likeliest starting structure it spread too far to count as localised in both functionals, even when the forces that it exerts on the atoms were artificially increased. So the trapping energy is given as 0. A large polaron, wider than the cell, isn't ruled out."]}, "run_times": {"this_property": ["Our DFT code, r²SCAN single point (8 atoms, 75 k-points): 9 s on 4 vCPUs (AMD EPYC).", "Our DFT code, r²SCAN DFPT Γ-point phonons, permittivity and Born charges with their ground state (8 atoms, 128 k-points, further k-points of its own for the field's response): 28 s on 16 vCPUs (AMD EPYC)."]}}